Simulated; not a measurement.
{"material": "amorphous Ge₃₁Ga₁₁Se₅₈", "nominal_atomic_percent": {"Ga": 11.0, "Ge": 31.0, "Se": 58.0}, "how_its_cells_were_made": "A learned potential (a NEP) cooled 6 melts of about 100 atoms (starting temperature 1200 K) at 0.7 K/ps, under 0.3 GPa, and another, PET-MAD, annealed them. VASP, in r²SCAN+rVV10 without spin, then relaxed each glass's atoms and volume at 0 K. The melts were cooled under a load, which was chosen to bring six trial glasses near their measured densities. So fast a quench leaves more disorder than a real glass has, and the composition may really crystallise or unmix.", "cells": 6, "density": {"method": "The volume that VASP's r²SCAN+rVV10 gave after the learned potential's quench.", "known_error": "It was about 4% under the measured density in 32 chalcogenide glasses and films.", "g_per_cm3": 4.63}, "thermal_conductivity": {"method": "Calculated by the harmonic theory of Allen and Feldman, in r²SCAN+rVV10 without spin, by our plane-wave PAW DFT code. That relaxed each cell's atoms again at its volume, to 0.003 eV/Å, and found its force constants by perturbation theory, at 420 eV and Γ. They were interpolated to 4×4×4 wavevectors, with the long-ranged forces of the Born charges. Those forces are left out in cell 5, where the filled and empty levels at that k-point, which may be a defect's, lie within 0.5 eV, and the levels there are smeared by 0.05 eV. A mode's diffusivity sums its couplings to the others by the heat flux, and we gave that sum's delta function a Gaussian's standard deviation of 0.4 to 0.45 meV, which is four spacings of the lower half of the modes. The modes have Bose–Einstein statistics, and the structure is frozen at every temperature. Anharmonicity, the long free paths of sound waves, any electrons' heat and a film's interfaces are left out.", "known_error": "It usually reads low, and it failed its check on changes. For about 35 chalcogenide glasses and films at room temperature, it gave a median of about 0.75 of the measured value, and 0.6 to 1.15 for eight in ten. Most bulk selenides read about 0.7, as did Ge₂Sb₂Te₅, the best-measured film, while one laboratory's films and two Te-rich glasses mostly read high. It followed the changes among bulk Ge–Ga–Se glasses, but among like tellurides it did worse than assuming none. Other temperatures are unchecked, and many such glasses soften or crystallise below 600 K.", "numerical_tests": "In tests on about ten chalcogenide cells, another k-point moved the value at 300 K by up to 4%, and the recommended 500 eV by about 1% at most. Leaving out the Born charges' forces lowered it by 2 to 6%. VASP's force constants, with our own sum, gave 7% more in one cell. Twice the atoms moved GeSe₂'s by −1 ± 3%.", "at_300_k_w_per_m_k": 0.194, "its_standard_error_over_the_cells": 0.003, "by_cell_at_300_k_w_per_m_k": {"1": 0.187, "2": 0.196, "3": 0.203, "4": 0.191, "5": 0.202, "6": 0.186}, "thermal_diffusivity_at_300_k_mm2_per_s": 0.135, "by_temperature_w_per_m_k": {"100 K": 0.17, "150 K": 0.184, "200 K": 0.189, "250 K": 0.192, "300 K": 0.194, "400 K": 0.196, "500 K": 0.197, "600 K": 0.197}}, "minimum_thermal_conductivity": {"method": "Cahill and Pohl's formula, for comparison, with the speeds of sound from Voigt's averages of VASP's r²SCAN+rVV10 elastic constants. For those a learned potential proposed how the ions follow a strain.", "known_error": "It reads high. For about 35 chalcogenides, the value at 300 K was a median 1.3 times the measured one, and 1.1 to 2.1 for eight in ten. Such cells' Young's moduli average about 14% under the measured ones, so the speeds are probably a little low.", "longitudinal_and_transverse_speeds_km_per_s": [2.73, 1.52], "at_300_k_w_per_m_k": 0.35, "at_high_temperature_w_per_m_k": 0.35}, "thermodynamics": {"method": "Our harmonic sums over the same r²SCAN+rVV10 modes of our DFT code, at constant volume.", "known_error": "They weren't checked against measurements. They leave out anharmonicity, expansion, the glass transition and the configurational entropy.", "heat_capacity_j_per_g_k": {"100 K": 0.226, "150 K": 0.271, "200 K": 0.293, "250 K": 0.305, "300 K": 0.311, "400 K": 0.319, "500 K": 0.322, "600 K": 0.324}, "vibrational_entropy_at_300_k_j_per_k_and_mole_of_atoms": 39.4, "zero_point_energy_mev_per_atom": 27.3}, "vibrations": {"method": "Our sums over the same harmonic r²SCAN+rVV10 modes and Allen–Feldman diffusivities of our DFT code, with the cells pooled. A participation ratio is 1 where all atoms share a mode's energy equally.", "known_error": "They weren't checked against measurements. In four cells of various glasses, VASP's wavenumbers agreed within about 5 cm⁻¹ (root mean square). So small a cell describes the lowest band poorly, and overstates a localised mode's participation ratio.", "columns": ["per cent of the modes", "their mean diffusivity in mm²/s", "per cent of the conductivity at 300 K", "their mean participation ratio at Γ", "per cent of the infrared intensity at Γ, by the Born charges of cells 1, 2, 3, 4 and 6"], "by_wavenumber_per_cm": {"0 to 20": [1.1, 0.785, 6.9, 0.34, 0.1], "20 to 40": [6.1, 0.373, 17.9, 0.48, 0.8], "40 to 60": [9.5, 0.265, 19.7, 0.49, 1.4], "60 to 80": [11.2, 0.2, 17.3, 0.49, 2.8], "80 to 100": [10.8, 0.158, 13.2, 0.48, 3.5], "100 to 120": [8.3, 0.12, 7.6, 0.43, 4.0], "120 to 140": [5.4, 0.075, 3.1, 0.34, 4.9], "140 to 160": [4.1, 0.043, 1.3, 0.17, 6.5], "160 to 180": [5.8, 0.045, 1.9, 0.19, 11.0], "180 to 200": [7.5, 0.052, 2.9, 0.25, 10.4], "200 to 220": [6.7, 0.042, 2.0, 0.2, 12.7], "220 to 240": [5.4, 0.046, 1.8, 0.19, 10.8], "240 to 260": [5.7, 0.045, 1.8, 0.18, 12.2], "260 to 280": [5.2, 0.041, 1.4, 0.15, 8.3], "280 to 300": [4.3, 0.026, 0.7, 0.11, 7.0], "300 to 320": [2.6, 0.02, 0.4, 0.07, 3.3], "320 to 340": [0.2, 0.0, 0.0, 0.03, 0.1]}}, "dielectric_response": {"method": "Perturbation theory in r²SCAN+rVV10 by our DFT code, on one shifted k-point, with the ions' part from the harmonic modes at Γ. One soft mode can dominate that part in a cell, so these are medians over cells 1, 2, 3, 4 and 6.", "known_error": "These weren't checked against measurements, and defect levels in a quenched cell's gap can inflate them. In 99 chalcogenide cells the electronic constant was a median 6% above that of a method in VASP, and the static one 9%. In cells 2 and 6, the program warned that the k-points may be too few for this response.", "electronic_dielectric_constant": 8.28, "static_dielectric_constant": 14.3, "mean_born_charges_e": {"Ga": 2.43, "Ge": 2.3, "Se": -1.69}}, "run_times": ["r²SCAN+rVV10 relaxation, perturbation theory with a field and Allen–Feldman sums in our DFT code, 5 runs (96 to 104 atoms): 2,577 to 3,815 s each on 16 vCPUs (AMD EPYC).", "r²SCAN+rVV10 relaxation, perturbation theory and Allen–Feldman sums in our DFT code (96 atoms): 3,053 s on 16 vCPUs (AMD EPYC)."]}